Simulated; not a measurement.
{"formula": "Y4HfN5", "space_group": "I4", "property": "electric field gradients and quadrupole couplings", "method": {"name": "r²SCAN", "program": "dft", "known_error": "In our tests on 74 crystals, 83 quadrupole couplings of various elements lay typically 10% from the measured ones, and within 25% four times in five, though small ones can be far off."}, "notes": ["The gradients are for atoms at rest. Vzz is the tensor's principal value of largest size. A coupling is the size of eQVzz/h, for the isotope's tabulated quadrupole moment Q (Stone, IAEA, INDC(NDS)-0833, 2021). A site's number counts its element's sites in the structure's order.", "Spin–orbit coupling is left out, which can move the gradients at and beside Hf. In our tests it moved some heavy elements' by next to nothing, and Bi's in Bi₂Se₃ by over half."], "caution": "Some of these results are doubtful; see the notes after them.", "structure": {"cell": {"a": 7.597, "c": 4.814}, "sites": [["Y", "8c", 0.1005, 0.2993, 0], ["Hf", "2a", 0, 0, 0.5067], ["N", "2a", 0, 0, -0.0091], ["N", "8c", 0.0942, 0.2839, 0.5002]], "relaxed_in": "r²SCAN", "starting_structure": "a calculated one from the Alexandria database"}, "values": {"sites": {"Y": {"Vzz_1e21_V_per_m2": 4.09, "asymmetry": 0.2}, "Hf": {"Vzz_1e21_V_per_m2": 22.8, "asymmetry": 0.0, "isotope": "177Hf", "quadrupole_coupling_size_MHz": 1855, "highest_NQR_line_MHz": 398}, "N1": {"Vzz_1e21_V_per_m2": 2.16, "asymmetry": 0.0, "Vzz_axis": "along c (towards a neighbouring Hf)", "isotope": "14N", "quadrupole_coupling_size_MHz": 1.07, "highest_NQR_line_MHz": 0.799}, "N2": {"Vzz_1e21_V_per_m2": 0.76, "asymmetry": 0.44, "Vzz_axis": "along its bonds to Hf and Y", "isotope": "14N", "quadrupole_coupling_size_MHz": 0.378, "highest_NQR_line_MHz": 0.325}}}, "ground_state": {"method": "r²SCAN", "program": "dft", "energy_above_hull_meV_per_atom": 12, "magnetic_order": "none"}, "notes_on_the_results": {"notes": ["By Löwdin's projections, N1's p orbital along the axis of Vzz holds 1.39 electrons, and the two across it 1.44 each on average; N2's p orbital along the axis of Vzz holds 1.42 electrons, and the two across it 1.43 each on average. These counts move charge from anions to cations, so they compare only between sites with like neighbours, and to about 0.03 electron. In our tests an imbalance of under 0.2 electron followed the gradient poorly.", "At Y and Hf, a coarser mesh of k-points may change the gradient by up to a quarter, or by 0.04 × 10²¹ V/m² where it is small."]}, "run_times": {"this_property": ["r²SCAN single point with electric field gradients, 2 runs (10 atoms): 14 s (1,296 k-points) and 28 s (2,916 k-points) on 16 vCPUs (AMD EPYC).", "r²SCAN single point (10 atoms, 640 k-points): 17 s on 4 vCPUs (AMD EPYC).", "Together these used 12 vCPU-minutes."]}}